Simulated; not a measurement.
{"formula": "K2SbF5", "space_group": "Cmcm", "property": "band gap under pressure", "method": {"name": "r²SCAN, from cells of slightly less and more volume with the shape and atoms relaxed, at 0 K", "program": "dft", "known_error": "In our tests of r²SCAN on nine mostly stiff crystals without moments, the gap's dE/d ln V was on average 1.0 eV from the measured one and its dE/dP 7 meV per GPa, though a soft crystal's error per GPa can be many times that."}, "notes": ["The slopes leave out spin–orbit coupling, which can change them.", "The remaining notes are on the crystal's structure and ground state.", "The gap of a halide in r²SCAN is typically 25 to 35% too narrow, by our tests."], "caution": "Some of these results are doubtful; see the notes after them.", "structure": {"cell": {"a": 6.225, "b": 13.275, "c": 6.55}, "sites": [["K", "4c", 0, 0.0612, 0.25], ["K", "4c", 0, 0.7441, 0.25], ["Sb", "4c", 0, 0.411, 0.25], ["F", "4c", 0, 0.2635, 0.25], ["F", "16h", 0.238, 0.381, 0.0337]], "relaxed_in": "r²SCAN", "starting_structure": "a measured one from the Crystallography Open Database"}, "values": {"gap_slope_with_pressure_meV_per_GPa": 4.4, "gap_slope_with_log_volume_eV": -0.09, "least_direct_gap_slope_with_log_volume_eV": -0.2, "hydrostatic_bulk_modulus_GPa": 20.9}, "ground_state": {"method": "r²SCAN", "program": "dft", "energy_above_hull_meV_per_atom": 0, "band_gap_eV": 5.29, "band_gap_with_spin_orbit_eV": 5.26, "magnetic_order": "none"}, "notes_on_the_results": {"notes": ["With 2% less and more volume (steps of 0.02 in ln V), and the shape and atoms relaxed, the pressure changes by +0.46 and −0.37 GPa, which is a bulk modulus of 20.9 GPa. Each 1% of volume changes a by 0.20%, b by 0.67% and c by 0.14%.", "The r²SCAN gap changes by +2 meV when squeezed and by −2 meV when stretched, so dE/d ln V is −0.09 eV and dE/dP is 4.4 meV per GPa.", "The least direct gap changes by +4 meV when squeezed and by −4 meV when stretched, so its dE/d ln V is −0.20 eV and its dE/dP is 9.8 meV per GPa.", "Its elastic constants didn't settle whether the structure is mechanically stable, and these results are for it with its symmetry kept.", "A slope of under 1 eV in the volume is within the method's error, so even its sign is unsure."]}, "run_times": {"this_property": ["r²SCAN relaxation in a fixed cell, 8 runs (16 atoms, 144 k-points): from 8 s (1 step) to 20 s (5 steps) on 16 vCPUs (AMD EPYC), summing to 2.1 min.", "r²SCAN single point with band energies, 3 runs (16 atoms, 36 k-points): from 18 s (bands at 40 k-points) to 20 s (bands at 39 k-points) on 4 vCPUs (AMD EPYC), summing to 57 s.", "Together these used 37 vCPU-minutes."]}}